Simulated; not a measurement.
{"material": "amorphous SiO₂/largely crystalline HfO₂ with an oxide layer of 50% Po and 50% Th", "family": "dipole layers between amorphous silica and largely crystalline hafnia", "design": {"dopant": "Th", "codopant": "Po", "share": 50}, "added_cations_1e14_per_cm2": {"Po": 3.63, "Th": 3.63}, "method": "Learned potentials made this structure. NEP89 quenched the two films, and PET-MAD relaxed them, and then, with every mass set to 25 u, melted the middle of the stack at 5000 K, held it at 3200 K for 4.5 ps, cooled it to 1400 K in 9 ps and then to 100 K, and relaxed it. r²SCAN at 500 eV (PAW, Γ point, dipole correction) then relaxed it for up to 12 steps, towards 0.12 eV/Å. Atoms tagged 0 stayed where the potentials put them, and those tagged 2 moved as one body. The undoped stacks' and crystalline oxides' values were calculated beforehand in the DFT code, with the same PAW files. A threshold shift is the vacuum step of a blank, which is the same stack with a layer of HfO₂, less this stack's.", "check_against_measurements": "This method missed its check: for six elements, differences between mean shifts were 0.32 V off, where 0.25 was allowed and predicting no change gives 0.44. That supports a large change's direction, and not its size. The other quantities are unchecked. No measured shift was compared for Po. No measured shift was compared for Th.", "limits": "There is no silicon channel, gate metal or fixed charge, and the layer was put at the interface by hand. The potentials have no explicit long-range electrostatics. PET-MAD's energies favour large dipoles more than r²SCAN's do, so it probably exaggerates differences between layers. The slab's free faces can set its gap. The melt's height is fixed by an assumed volume for each oxide, which the added thickness mostly repeats.", "note": "This is one small glass. Its step scatters from glass to glass by 0.6 to 1.2 V, depending on the layer, so only the mean of many is a prediction. A state's shares are as the DFT code divides it among the atoms, and another division would give other shares.", "zero_of_the_shifts": "The blank only adds HfO₂ to HfO₂, which should shift nothing, yet its vacuum step lies 0.26 ± 0.05 V from that of the stack with no layer, for an unknown cause. So the zero of these shifts is unsure by about that much, and those from the blank were mostly more negative than the measured ones.", "threshold_shift_of_all_cells_V": {"mean": -0.834, "standard_error": 0.07, "cells": 127, "mean_from_the_stack_with_no_layer": -0.569}, "r2SCAN": {"vacuum_step_hafnia_less_silica_eV": -1.263, "slab_gap_eV": 3.149, "highest_filled_state_shares": {"O": 0.94, "Si": 0.0, "Hf": 0.04, "Th": 0.01, "Po": 0.0}, "lowest_empty_state_shares": {"O": 0.46, "Si": 0.01, "Hf": 0.04, "Th": 0.02, "Po": 0.46}, "threshold_shift_V": -0.427, "largest_force_left_eV_per_angstrom": 0.085, "dopants": {"Po": {"effective_coordination_number": 3.73, "oxygen_bond_angstrom": 2.099, "share_of_its_oxygens_on_Si": 0.38, "share_of_its_oxygens_on_Hf": 0.44}, "Th": {"effective_coordination_number": 6.26, "oxygen_bond_angstrom": 2.362, "share_of_its_oxygens_on_Si": 0.38, "share_of_its_oxygens_on_Hf": 0.48}}, "Si_O_Si_bridges": 42, "oxygens_on_one_Si": 12, "O_O_bonds": 0}, "structure_from_the_learned_potentials": {"cell_angstrom": [10.5, 10.5, 30.0], "elements": "O O O O O O O O O Si O O Si Si O Si Si Si O O O O O O O Si O O O O O Si O O O O O O O O O O Si Si Si O Si O O O Si O O O Si Si O O Si Si Si O Si O Si Si O O Si O Si Si O Hf O O O O O O O Hf Hf O O O Hf Hf O Hf O O O Hf Hf O Hf O O O Hf O O O O O O Hf O O O O Hf O O Hf O Hf Hf O O O O Hf O Hf O O O O O Hf O Hf Hf O Hf Hf O Hf O Hf O O Th O Po O O O Po O Th O Th Po O O Po O O Th O O O O O O", "tags": "100100010010101110101101110110001101111000110010000000101110111110110000222121121221112121122211111112121211212221111122122112111222221221222122111111111111111111111111", "positions_angstrom": [[2.479, 2.228, 10.591], [7.977, 2.748, 7.124], [0.426, 9.484, 7.707], [0.286, 9.536, 12.342], [2.584, 2.646, 5.997], [4.185, 0.449, 6.458], [9.515, 9.741, 5.52], [1.827, 5.507, 10.295], [2.039, 4.202, 8.023], [7.746, 1.691, 8.32], [6.899, 2.601, 15.275], [6.371, 1.012, 7.863], [2.738, 0.927, 9.669], [0.568, 9.525, 6.08], [7.248, 2.312, 12.531], [5.247, 4.907, 9.93], [1.263, 6.522, 11.452], [9.56, 9.828, 8.494], [6.879, 10.142, 10.437], [1.297, 8.131, 5.583], [8.481, 6.336, 10.31], [4.717, 3.545, 10.657], [8.597, 4.931, 5.883], [9.715, 9.494, 10.063], [7.554, 2.325, 9.797], [3.6, 2.849, 11.598], [0.085, 3.268, 6.495], [10.351, 5.96, 12.12], [9.212, 3.388, 14.207], [8.351, 9.051, 7.739], [9.152, 0.88, 8.324], [5.559, 10.349, 7.116], [4.264, 1.66, 12.532], [1.016, 7.782, 10.466], [2.138, 6.81, 7.758], [3.762, 9.611, 13.398], [1.822, 10.243, 10.249], [4.301, 0.581, 9.872], [2.773, 3.787, 12.642], [9.245, 4.48, 8.467], [2.243, 1.184, 8.149], [7.773, 6.522, 7.834], [8.82, 5.63, 11.734], [5.067, 8.795, 12.698], [9.147, 3.828, 6.958], [1.614, 5.299, 5.7], [7.979, 2.402, 14.005], [8.038, 7.598, 5.497], [1.598, 0.23, 5.747], [6.657, 4.666, 9.094], [1.607, 3.85, 6.505], [4.051, 5.562, 9.017], [10.165, 6.702, 6.863], [6.602, 9.758, 5.976], [8.253, 2.544, 11.226], [1.216, 6.734, 6.423], [10.383, 0.772, 17.114], [5.221, 7.279, 13.284], [5.375, 9.83, 9.927], [2.69, 1.112, 6.58], [5.995, 5.934, 12.766], [6.427, 9.516, 13.175], [0.685, 9.298, 10.807], [4.797, 8.805, 11.09], [3.593, 0.761, 13.71], [8.066, 5.465, 9.014], [5.636, 5.855, 11.188], [9.368, 1.424, 11.499], [8.619, 6.443, 6.461], [5.19, 9.317, 8.348], [2.451, 5.576, 8.771], [8.099, 9.102, 6.127], [5.434, 3.934, 22.686], [3.964, 7.435, 24.073], [2.668, 2.188, 24.448], [6.679, 7.179, 18.517], [5.111, 9.185, 24.498], [6.908, 5.698, 20.914], [1.228, 7.262, 15.909], [7.963, 3.936, 22.496], [6.732, 3.944, 18.759], [6.55, 5.685, 22.976], [1.3, 2.188, 22.973], [4.306, 4.206, 19.426], [8.848, 5.339, 19.168], [4.148, 9.104, 20.852], [1.301, 9.187, 22.971], [8.218, 4.661, 17.385], [10.362, 2.185, 24.5], [2.968, 0.258, 20.347], [2.056, 7.063, 12.748], [2.669, 9.19, 24.445], [2.667, 5.691, 24.447], [3.964, 0.435, 24.076], [7.958, 3.991, 20.427], [3.895, 2.13, 20.635], [2.562, 3.777, 20.384], [5.2, 9.411, 17.117], [1.786, 3.612, 15.361], [4.361, 6.97, 19.428], [5.232, 8.848, 19.084], [2.714, 7.437, 22.488], [1.483, 9.208, 20.787], [5.109, 5.684, 24.498], [1.376, 2.114, 20.799], [7.918, 5.688, 24.452], [6.758, 2.251, 20.864], [5.36, 2.31, 19.257], [0.184, 3.937, 22.686], [9.619, 8.012, 19.362], [0.185, 7.437, 22.685], [10.362, 9.186, 24.498], [9.215, 7.436, 24.078], [1.585, 6.935, 18.59], [1.411, 3.754, 18.698], [5.224, 5.563, 18.324], [9.388, 8.386, 14.124], [3.706, 0.211, 17.072], [3.963, 3.934, 24.076], [7.964, 0.436, 22.494], [7.026, 9.191, 20.452], [7.92, 2.188, 24.453], [7.965, 7.435, 22.494], [0.298, 2.032, 18.809], [1.891, 5.671, 20.898], [6.551, 2.187, 22.978], [8.807, 9.083, 16.754], [3.004, 9.099, 18.657], [4.773, 2.298, 17.291], [2.714, 0.437, 22.49], [5.436, 0.437, 22.686], [9.216, 0.435, 24.077], [0.185, 0.436, 22.682], [1.299, 5.688, 22.972], [2.649, 7.558, 20.34], [5.11, 2.185, 24.503], [6.552, 9.186, 22.976], [8.185, 0.627, 20.334], [5.438, 7.435, 22.685], [9.214, 3.936, 24.08], [7.92, 9.189, 24.451], [7.997, 7.326, 20.078], [2.711, 3.937, 22.492], [10.361, 5.687, 24.501], [8.358, 10.054, 12.234], [7.186, 1.018, 18.644], [1.614, 5.547, 17.075], [4.216, 1.105, 15.151], [7.678, 6.152, 12.802], [9.03, 6.126, 16.272], [1.069, 2.978, 13.668], [1.966, 0.999, 13.702], [0.634, 9.146, 18.093], [3.684, 5.456, 16.951], [8.298, 0.856, 16.684], [5.013, 3.554, 15.481], [9.873, 0.173, 19.486], [9.264, 2.481, 20.203], [8.057, 7.706, 15.46], [6.266, 4.961, 16.524], [2.176, 9.792, 16.08], [1.426, 8.648, 14.247], [4.668, 0.402, 19.084], [9.202, 2.989, 17.454], [8.749, 4.064, 11.373], [5.65, 4.676, 13.676], [2.022, 0.859, 18.547], [8.449, 0.839, 14.313]]}, "structure_after_r2SCAN": {"cell_angstrom": [10.5, 10.5, 30.0], "elements": "O O O O O O O O O Si O O Si Si O Si Si Si O O O O O O O Si O O O O O Si O O O O O O O O O O Si Si Si O Si O O O Si O O O Si Si O O Si Si Si O Si O Si Si O O Si O Si Si O Hf O O O O O O O Hf Hf O O O Hf Hf O Hf O O O Hf Hf O Hf O O O Hf O O O O O O Hf O O O O Hf O O Hf O Hf Hf O O O O Hf O Hf O O O O O Hf O Hf Hf O Hf Hf O Hf O Hf O O Th O Po O O O Po O Th O Th Po O O Po O O Th O O O O O O", "tags": "100100010010101110101101110110001101111000110010000000101110111110110000222121121221112121122211111112121211212221111122122112111222221221222122111111111111111111111111", "positions_angstrom": [[2.448, 2.208, 10.568], [7.977, 2.748, 7.124], [0.426, 9.484, 7.707], [0.295, 9.503, 12.298], [2.584, 2.646, 5.997], [4.185, 0.449, 6.458], [9.515, 9.741, 5.52], [1.807, 5.46, 10.278], [2.039, 4.202, 8.023], [7.746, 1.691, 8.32], [6.902, 2.592, 15.241], [6.371, 1.012, 7.863], [2.737, 0.906, 9.659], [0.568, 9.525, 6.08], [7.211, 2.376, 12.5], [5.242, 4.899, 9.908], [1.26, 6.474, 11.427], [9.56, 9.828, 8.494], [6.874, 10.125, 10.407], [1.297, 8.131, 5.583], [8.48, 6.325, 10.32], [4.697, 3.542, 10.624], [8.597, 4.931, 5.883], [9.723, 9.469, 10.049], [7.549, 2.328, 9.791], [3.577, 2.845, 11.556], [0.085, 3.268, 6.495], [10.347, 5.944, 12.124], [9.233, 3.289, 14.207], [8.351, 9.051, 7.739], [9.152, 0.88, 8.324], [5.559, 10.349, 7.116], [4.24, 1.635, 12.462], [1.003, 7.738, 10.449], [2.138, 6.81, 7.758], [3.709, 9.556, 13.275], [1.844, 10.195, 10.223], [4.299, 0.567, 9.876], [2.738, 3.76, 12.608], [9.245, 4.48, 8.467], [2.243, 1.184, 8.149], [7.773, 6.522, 7.834], [8.817, 5.596, 11.733], [5.038, 8.743, 12.643], [9.147, 3.828, 6.958], [1.614, 5.299, 5.7], [7.955, 2.364, 13.964], [8.038, 7.598, 5.497], [1.598, 0.23, 5.747], [6.657, 4.666, 9.094], [1.607, 3.85, 6.505], [4.051, 5.562, 9.017], [10.165, 6.702, 6.863], [6.602, 9.758, 5.976], [8.248, 2.533, 11.219], [1.216, 6.734, 6.423], [10.492, 0.66, 16.77], [5.2, 7.236, 13.256], [5.368, 9.814, 9.914], [2.69, 1.112, 6.58], [5.959, 5.888, 12.715], [6.381, 9.473, 13.134], [0.696, 9.262, 10.769], [4.796, 8.745, 11.033], [3.543, 0.697, 13.591], [8.066, 5.465, 9.014], [5.632, 5.869, 11.139], [9.345, 1.405, 11.519], [8.619, 6.443, 6.461], [5.19, 9.317, 8.348], [2.451, 5.576, 8.771], [8.099, 9.102, 6.127], [5.402, 3.803, 22.425], [3.932, 7.304, 23.812], [2.637, 2.057, 24.187], [6.668, 7.102, 18.269], [5.079, 9.053, 24.238], [6.884, 5.552, 20.628], [1.037, 7.231, 15.866], [7.932, 3.805, 22.235], [6.732, 3.784, 18.487], [6.519, 5.553, 22.716], [1.268, 2.057, 22.712], [4.317, 4.118, 19.261], [8.819, 5.198, 18.848], [4.139, 8.983, 20.619], [1.269, 9.055, 22.71], [8.19, 4.465, 17.086], [10.33, 2.053, 24.239], [2.957, 0.134, 20.119], [2.095, 6.984, 12.7], [2.638, 9.058, 24.185], [2.636, 5.56, 24.186], [3.932, 0.304, 23.815], [7.973, 3.858, 20.156], [3.87, 2.01, 20.415], [2.556, 3.66, 20.147], [5.211, 9.325, 16.888], [1.709, 3.571, 15.209], [4.336, 6.87, 19.164], [5.225, 8.736, 18.837], [2.682, 7.305, 22.228], [1.455, 9.085, 20.51], [5.077, 5.553, 24.238], [1.348, 1.996, 20.522], [7.887, 5.556, 24.191], [6.748, 2.142, 20.618], [5.332, 2.196, 19.038], [0.152, 3.806, 22.426], [9.628, 7.866, 19.197], [0.153, 7.306, 22.425], [10.331, 9.055, 24.238], [9.183, 7.305, 23.818], [1.6, 6.782, 18.405], [1.422, 3.661, 18.418], [5.24, 5.454, 18.146], [9.253, 8.316, 13.958], [3.704, 0.128, 16.884], [3.931, 3.803, 23.816], [7.932, 0.305, 22.233], [7.016, 9.08, 20.196], [7.888, 2.057, 24.192], [7.934, 7.304, 22.233], [0.315, 1.905, 18.539], [1.868, 5.534, 20.653], [6.52, 2.056, 22.718], [8.807, 8.902, 16.608], [3.004, 8.984, 18.423], [4.643, 2.258, 17.128], [2.682, 0.306, 22.229], [5.404, 0.306, 22.426], [9.185, 0.304, 23.816], [0.154, 0.305, 22.422], [1.267, 5.557, 22.712], [2.651, 7.43, 20.119], [5.079, 2.054, 24.242], [6.52, 9.055, 22.715], [8.134, 0.518, 20.083], [5.406, 7.304, 22.424], [9.182, 3.804, 23.819], [7.888, 9.058, 24.19], [7.98, 7.208, 19.837], [2.68, 3.806, 22.231], [10.329, 5.556, 24.24], [8.338, 9.984, 12.2], [7.104, 0.922, 18.423], [1.582, 5.403, 16.913], [4.206, 1.025, 15.009], [7.648, 6.07, 12.795], [8.929, 5.972, 15.985], [1.018, 2.905, 13.529], [1.924, 0.963, 13.593], [0.654, 8.961, 17.871], [3.653, 5.284, 16.767], [8.382, 0.689, 16.569], [4.957, 3.499, 15.351], [9.707, 0.071, 19.015], [9.265, 2.331, 19.979], [7.981, 7.605, 15.328], [6.202, 4.918, 16.322], [2.217, 9.683, 15.886], [1.369, 8.557, 14.165], [4.654, 0.286, 18.869], [9.227, 2.822, 17.292], [8.802, 4.037, 11.355], [5.555, 4.62, 13.572], [2.04, 0.758, 18.313], [8.381, 0.778, 14.199]]}, "run_times": ["melt and quench of 2 cells with the learned potential PET-MAD, 64 runs (168 atoms): 4,283 to 6,099 s each on 4 vCPUs (AMD EPYC).", "r²SCAN relaxation, 128 runs (168 atoms): 510 to 3,477 s each on 16 vCPUs (AMD EPYC, Intel Xeon).", "HSE06 single point, 4 runs (168 atoms): 760 to 1,526 s each on 16 vCPUs (AMD EPYC, Intel Xeon)."]}